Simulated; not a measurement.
{"formula": "Ce5C6Br3", "space_group": "C2/m", "property": "altermagnetism and spin splitting", "method": {"name": "r²SCAN", "program": "dft", "known_error": "Its classing of a given order agreed with a second analysis for all 137 antiferromagnets in our tests, so it is as sure as the calculated order and structure."}, "notes": ["These values belong to the calculated collinear order, which may well not be the real one, and another order would have others.", "The remaining notes are on the crystal's structure and ground state.", "r²SCAN leaves the 4f electron of trivalent Ce at the Fermi level, which can make an insulator a metal. A partly filled 4f shell has several states in r²SCAN, and a calculation can end in one that is up to 0.1 eV per atom above the lowest.", "r²SCAN can give a metal moments that are too large, or that the real one lacks, and can choose the wrong order."], "caution": "The crystal's structure or ground state is in some doubt; see the notes after the results.", "values": {"is_altermagnet": false, "largest_spin_moment_within_a_sphere_μB": 0.87}, "structure": {"cell": {"a": 22.606, "b": 3.906, "c": 16.472, "beta": 124.15}, "sites": [["Ce", "4i", 0.0001, 0, 0.3966], ["Ce", "4i", 0.0022, 0, 0.8985], ["Ce", "4i", 0.33, 0, 0.6191], ["Ce", "4i", 0.3344, 0, 0.4004], ["Ce", "4i", 0.3384, 0, 0.8518], ["C", "4i", 0.1281, 0, 0.2308], ["C", "4i", 0.1297, 0, 0.4673], ["C", "4i", 0.1983, 0, 0.2858], ["C", "4i", 0.2002, 0, 0.5169], ["C", "4i", 0.4644, 0, 0.4803], ["C", "4i", 0.4641, 0, 0.9649], ["Br", "4i", 0.1691, 0, 0.0137], ["Br", "4i", 0.1695, 0, 0.7489], ["Br", "4i", 0.4847, 0, 0.2383]], "relaxed_in": "r²SCAN", "starting_structure": "a calculated one from the Materials Project"}, "ground_state": {"method": "r²SCAN", "program": "dft", "energy_above_hull_meV_per_atom": 25, "magnetic_order": "antiferromagnetic", "kind_of_order_is_decided_in_this_method": false}, "notes_on_the_results": {"notes": ["In the calculated order, spins are opposed in all of the Ce2–Ce2 pairs at 3.40 Å and in all of the Ce1–Ce1 pairs at 3.41 Å. An element's sites are numbered as they come in the structure. The real crystal's pattern can be another.", "It isn't an altermagnet, since a translation takes one spin's atoms to the other's, which makes the two spins' bands the same at every k-point. None of the orders that were searched is one.", "The remaining notes are on the crystal's structure and ground state.", "One structure of this formula that might lie lower, Ce₅C₆Br₃ (from the Materials Project, a second form in space group C2/m, with 28 atoms in its primitive cell), went uncalculated, so the energy above the hull may be too low.", "The magnetic order is undecided, since the lowest states are too close to rank with confidence.", "In its magnetic order, a distortion shifts atoms by up to 0.03 Å, which is averaged out in the structure that is given."]}}